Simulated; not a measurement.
{"formula": "CrRh", "space_group": "C2/m", "property": "altermagnetism and spin splitting", "method": {"name": "r²SCAN", "program": "dft", "known_error": "Its classing of a given order agreed with a second analysis for all 137 antiferromagnets in our tests, so it is as sure as the calculated order and structure."}, "notes": ["These values belong to the calculated collinear order, which may well not be the real one, and another order would have others.", "The remaining notes are on the crystal's structure and ground state.", "r²SCAN puts the magnetic metals Cr, Fe and Co too low in energy beside many of their compounds, so one that has been made can seem unstable, most of all where that element is among its competing phases.", "r²SCAN can give a metal moments that are too large, or that the real one lacks, and can choose the wrong order.", "r²SCAN's large moments on Cr made several metals' volumes over 5% too large in our tests."], "caution": "The crystal's structure or ground state is in some doubt; see the notes after the results.", "structure": {"cell": {"a": 9.741, "b": 2.713, "c": 4.635, "beta": 117.26}, "sites": [["Cr", "4i", 0.1226, 0, 0.2861], ["Rh", "4i", 0.3728, 0, 0.21]], "relaxed_in": "r²SCAN", "starting_structure": "a calculated one from the Alexandria database"}, "values": {"is_altermagnet": false, "largest_spin_moment_within_a_sphere_μB": 2.89}, "ground_state": {"method": "r²SCAN", "program": "dft", "energy_above_hull_meV_per_atom": 38, "magnetic_order": "antiferromagnetic"}, "notes_on_the_results": {"notes": ["In the calculated order, spins are opposed in all of the Cr–Cr pairs at 2.63 Å and in 3/4 at 2.72 Å. The real crystal's pattern can be another.", "It isn't an altermagnet, since a translation takes one spin's atoms to the other's, which makes the two spins' bands the same at every k-point. None of the orders that were searched is one.", "The remaining notes are on the crystal's structure and ground state.", "The crystal lies 38 meV per atom above another structure of this formula, one built by analogy with a form of MoRh, in space group Pmma.", "In its magnetic order, a distortion strains the crystal by up to 0.6% and shifts atoms by up to 0.06 Å, which is averaged out in the structure that is given."]}}